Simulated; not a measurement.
{"formula": "Sc6TeO12", "space_group": "R-3", "property": "point defect", "of": {"defect": "Sc on Te's site"}, "method": {"name": "DD-RSH-CAM supercell at one k-point, with the atoms held where r²SCAN left them after a search in PBEsol, and corrected for its size", "program": "VASP 6.6.1, with our DFT code for the band gap and the permittivities, and pydefect 0.10.1 for the correction"}, "notes": ["Charges from +3 to −3 were calculated, in a supercell of 114 atoms whose images lie 11.1 Å apart. There, at one mean-value k-point, away from Γ, VASP relaxed 26 defect structures with PBEsol, and then, with r²SCAN, the best at each charge that the defect held. A relaxation stops, often at its first step in the second functional, once it is predicted to gain under 4 meV more in the first or 8 meV in the second, and that gain is counted. One that runs out of steps may have up to 50 meV left. The size correction (after Kumagai and Oba) uses a static permittivity of 17.1 to 18.2 by axis.", "Where Sc has a partly filled d or f shell, its levels are less sure, since its structures and spins come from semilocal functionals, and a hybrid too can misplace such a shell.", "Each charge's spin was chosen at a k-point that splits degenerate levels, and in PBEsol unless another came close there, so a higher one may be the true one. Only the nearest neighbours are listed, so longer bonds may be left out.", "In our tests on nine oxides of Zn, Cd or main-group metals, DD-RSH-CAM's gap was always wider than the measured one, by 0.7 eV on average. So this gap may be too wide, and levels may lie nearer one edge or both than is given.", "The remaining notes are on the crystal's structure and ground state.", "The gap in r²SCAN is typically 20 to 30% too narrow, by our tests."], "caution": "Some of these results are doubtful; see the notes after them.", "values": {"host_band_gap_eV": 6.68, "stable_charges": null, "transition_levels": [{"charges": "+1/0", "above_valence_band_eV": null, "below_conduction_band_eV": null}, {"charges": "0/-2", "above_valence_band_eV": null, "below_conduction_band_eV": null}, {"charges": "-2/-3", "above_valence_band_eV": 2.45, "below_conduction_band_eV": 4.24}]}, "structure": {"cell": {"a": 9.253, "c": 8.734}, "sites": [["Sc", "18f", 0.0342, 0.2491, 0.64], ["Te", "3a", 0, 0, 0], ["O", "18f", 0.0252, 0.2182, 0.3959], ["O", "18f", 0.0286, 0.1881, 0.8821]], "relaxed_in": "r²SCAN", "starting_structure": "a calculated one from the Materials Cloud three-dimensional crystals database, as copied in the data set Massive Atomic Diversity"}, "ground_state": {"method": "r²SCAN", "program": "our DFT code", "energy_above_hull_meV_per_atom": 0, "magnetic_order": "none"}, "notes_on_the_results": {"notes": ["VASP then ran DD-RSH-CAM on six of the defect's structures and on the perfect cell, with the atoms held. Those are the states that were stable in r²SCAN or might become so, with any other spin that lay lowest in PBEsol but that neither of the two could hold, and the hybrid hasn't tested any other charge. The valence-band top is the perfect cell's highest level, moved by r²SCAN's step from its k-point to the true top, and the gap of 6.7 eV is DD-RSH-CAM's by our DFT code. These values leave out spin–orbit coupling, which hardly changes the ground state's gap. DD-RSH-CAM's share of exact exchange falls from 100% at short range to 23% at long range, which is the inverse of the crystal's electronic permittivity, and is half way between at 0.3 Å.", "The study in r²SCAN has these doubts. At a charge of +1, but for the move of the valence-band top to HSE06's, holes are bound hardly more deeply than in the perfect crystal, if at all, and may lie on the host. So that charge isn't counted. The closed shell at a charge of −1 came out unstable beside a stable open one, from whose structure it wasn't started. So a lower form or spin of it may have been missed, and its energy and levels aren't settled. By this method a hole also traps itself in the perfect crystal, by 0.67 eV, so no more than the rest of its depth binds it to the defect. Whether a charge more positive than 0 is stable isn't known, since that turns on an energy that this method can't give. The hybrid ran only on its structures, so a level beside a charge of +1 and −1 isn't settled here either.", "As the Fermi level rises through the gap, the defect's charge seems to go from +1 to 0, then −2, then −3. (+1/0) isn't settled, and came out 1.52 eV above the valence-band top and 5.16 eV below the conduction-band bottom. (0/−2) isn't settled, and came out 2.35 eV above the valence-band top and 4.33 eV below the conduction-band bottom. It takes more than one electron at once, but there the charge −1 lies 0.01 eV higher, so near that a negative U isn't shown. (−2/−3) lies 2.45 eV above the valence-band top and 4.24 eV below the conduction-band bottom.", "Counting from the valence-band top, the study from r²SCAN's energies, in HSE06's gap of 5.4 eV, has (+1/0) at 0.59 eV; (0/−2) at 1.33 eV; (−2/−3) at 1.48 eV. That puts (+1/0) 4.81 eV, (0/−2) 4.07 eV and (−2/−3) 3.92 eV below HSE06's conduction-band bottom. That study's energy at a charge of −2 isn't plain r²SCAN's, whose self-interaction tends to spread a carrier. The trapped hole's energy is taken from its orbital, as calculated in the same structure without that carrier. Not all of that study's levels are settled.", "At a charge of −3, it has 6 O at 2.09 Å, where Te had 6 O at 1.92 Å. At a charge of −2, with one unpaired electron and 77% of the atoms' spin on one O, it has 6 O at 2.02 to 2.15 Å, where Te had 6 O at 1.92 Å. At a charge of 0, with one unpaired electron and 63% of the atoms' spin on one O, it has 6 O at 1.94 to 2.24 Å, where Te had 6 O at 1.92 Å, and lies 0.3 Å off the site, and one O atom has moved 1.5 Å off its site, and two O have formed a bond of 1.41 Å. At a charge of +1, with two unpaired electrons and 84% of the atoms' spin on three O, it has 6 O at 1.93 to 2.18 Å, where Te had 6 O at 1.92 Å, and lies 0.4 Å off the site, and one O atom has moved 0.9 Å off its site, and two O have formed a bond of 1.38 Å.", "At a charge of +1, DD-RSH-CAM leaves a force of 2.2 eV/Å, net of any in the perfect cell, on an atom, so that state might gain up to some tenths of an eV by relaxing. With self-interaction taken out, the study in r²SCAN traps a hole 1.48 eV from the valence-band top, at a charge of −2. Methods can differ by half an eV or more on such a carrier, even on one structure."], "on_the_method": {"known_error": "This sort of defect wasn't checked systematically, but donors' levels deeper than 0.1 eV were 0.4 eV from measured ones on average, and anion vacancies' 0.2 eV."}}, "run_times": {"this_property": ["Our DFT code, r²SCAN DFPT permittivity and Born charges with their ground state (19 atoms, 54 k-points, further k-points of its own for the field's response): 12 s on 16 vCPUs (AMD EPYC).", "Our DFT code, RPA@r²SCAN dielectric matrix at one q-point with its ground state (19 atoms, 4 k-points, 901 empty bands, 150 eV screening cutoff): 17 s on 16 vCPUs (AMD EPYC).", "Our DFT code, DD-RSH-CAM single point (19 atoms, 3×3×3 k-mesh): 29 s on 16 vCPUs (AMD EPYC).", "Our DFT code, DD-RSH-CAM's screened stand-in single point with band energies (19 atoms, 3×3×3 k-mesh, bands at 5 k-points): 1.8 min on 16 vCPUs (Intel Xeon).", "Our DFT code, HSE06 single point with band energies (19 atoms, 3×3×3 k-mesh, bands at 5 k-points): 76 s on 16 vCPUs (AMD EPYC).", "Our DFT code, r²SCAN single point with band energies (19 atoms, 100 k-points, bands at 4 k-points): 11 s on 4 vCPUs (AMD EPYC).", "Our DFT code, r²SCAN DFPT Γ-point phonons, permittivity and Born charges with their ground state (19 atoms, 54 k-points, further k-points of its own for the field's response): 33 s on 16 vCPUs (AMD EPYC).", "pydefect, finite-size charge corrections, 41 runs: 2 to 5 s each on 4 vCPUs, summing to 1.8 min.", "Its runs, timed or not, include those on the perfect crystal, and the semilocal search for the defect's structures."]}}